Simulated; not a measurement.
{"formula": "La2Pt3AuAl4", "space_group": "P-4m2", "property": "electric field gradients and quadrupole couplings", "method": {"name": "r²SCAN", "program": "dft", "known_error": "These runs use's own PAW data, which differ from the ground state's."}, "notes": ["The gradients are for atoms at rest. Vzz is the tensor's principal value of largest size. A coupling is the size of eQVzz/h, for the isotope's tabulated quadrupole moment Q (Stone, IAEA, INDC(NDS)-0833, 2021). A site's number counts its element's sites in the structure's order.", "Spin–orbit coupling is left out, which can move the gradients at and beside Pt and Au. In our tests it moved some heavy elements' by next to nothing, and Bi's in Bi₂Se₃ by over half."], "caution": "Some of these results are doubtful; see the notes after them.", "structure": {"cell": {"a": 4.393, "c": 10.293}, "sites": [["La", "2g", 0, 0.5, 0.2527], ["Pt", "1a", 0, 0, 0], ["Pt", "2g", 0, 0.5, 0.6289], ["Au", "1b", 0.5, 0.5, 0], ["Al", "1c", 0.5, 0.5, 0.5], ["Al", "1d", 0, 0, 0.5], ["Al", "2g", 0, 0.5, 0.8714]], "relaxed_in": "r²SCAN", "starting_structure": "a calculated one from the Alexandria database"}, "values": {"sites": {"La": {"Vzz_1e21_V_per_m2": 7.15, "asymmetry": 0.1, "isotope": "139La", "quadrupole_coupling_size_MHz": 35.6, "highest_NQR_line_MHz": 7.62}, "Pt1": {"Vzz_1e21_V_per_m2": 1.52, "asymmetry": 0.0}, "Pt2": {"Vzz_1e21_V_per_m2": -0.96, "asymmetry": 0.8}, "Au": {"Vzz_1e21_V_per_m2": 1.93, "asymmetry": 0.0, "Vzz_axis": "along c", "isotope": "197Au", "quadrupole_coupling_size_MHz": 25.6, "highest_NQR_line_MHz": 12.8}, "Al1": {"Vzz_1e21_V_per_m2": -0.19, "asymmetry": 0.0, "isotope": "27Al", "quadrupole_coupling_size_MHz": 0.678, "highest_NQR_line_MHz": 0.203}, "Al2": {"Vzz_1e21_V_per_m2": -0.14, "asymmetry": 0.0, "isotope": "27Al", "quadrupole_coupling_size_MHz": 0.511, "highest_NQR_line_MHz": 0.153}, "Al3": {"Vzz_1e21_V_per_m2": -0.93, "asymmetry": 0.84, "isotope": "27Al", "quadrupole_coupling_size_MHz": 3.29, "highest_NQR_line_MHz": 0.893}}}, "ground_state": {"method": "r²SCAN", "program": "dft", "energy_above_hull_meV_per_atom": 15, "magnetic_order": "none"}, "notes_on_the_results": {"notes": ["At Au, a coarser mesh of k-points changes the gradient by 15%.", "By Löwdin's projections in the DFT code, Au's d orbitals hold 9.57 electrons, and dxy + dx²−y² − (dxz + dyz)/2 − dz² is +0.01, with z along the axis of Vzz. These counts move charge from anions to cations, so they compare only between sites with like neighbours, and to about 0.03 electron. A positive imbalance makes Vzz more positive, but uneven p orbitals, which aren't counted, often outweigh it.", "The gradient at Pt1 and Pt2 is what is left of large parts that cancel.", "The gradient at Au is less sure than the known error says. Those of linear gold(I) were 11 to 38% too small, and those of square-planar gold(III) up to 1.9 mm/s off, most of all where the measured one is near zero.", "At La, Pt1, Pt2, Al1, Al2 and Al3, a coarser mesh of k-points may change the gradient by up to a quarter, or by 0.04 × 10²¹ V/m² where it is small.", "We haven't compared a gradient at Pt1 and Pt2 with measurement, so the known error doesn't cover it.", "Where the asymmetry is near 1, Vzz's sign and axis say little."]}, "run_times": {"this_property": ["r²SCAN single point with electric field gradients (10 atoms, 1,960 k-points): 2.8 min on 4 vCPUs (Intel Xeon).", "r²SCAN single point with electric field gradients on a coarser k-mesh as a check (10 atoms, 968 k-points): 41 s on 4 vCPUs (Intel Xeon).", "r²SCAN single point (10 atoms, 432 k-points): 34 s on 4 vCPUs (AMD EPYC).", "Together these used 16 vCPU-minutes."]}}